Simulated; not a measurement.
{"series": "On fluorides and fluorinated surfaces, GeCl₄ hands one Cl to a metal atom, and leaves with one of the surface's halogen atoms", "what_changes": "the surface", "about": "These values are gathered from the members' own records, and the series may have further members that aren't given here. A pair of members is compared in the methods that have both. The methods disagree on it if two put it in opposite orders, each by more than any stated margin, and it's otherwise too close to tell if one is within that margin. Signs are counted likewise. A percentage is null where the mean size is within the margin. Agreement between methods doesn't show that they're right.", "quantities": [{"quantity": "the barrier from the lowest earlier minimum on the surface to the saddle, in eV", "methods_and_checks": [{"for": ["GaF₃(01-12) at its fivefold site", "HfF₄(100)", "InF₃(01-12)", "LaF₃(0001)", "MgF₂(110)", "ScF₃(100) at its fivefold site", "SnF₄(001)", "ZnF₂(110)", "amorphous AlOF", "amorphous Al₂O₃ with 7.2 F per nm²", "amorphous HfO₂ with 6.7 F per nm²", "fluorinated monoclinic HfO₂(-111), with 18.3 F per nm²", "fluorinated monoclinic ZrO₂(-111), with 18.0 F per nm²", "fluorinated wurtzite ZnO(10-10), with 11.9 F per nm²", "fluorinated α-Al₂O₃(0001), with 10.2 F per nm²", "fluorinated α-Al₂O₃(0001), with 15.3 F per nm²", "fluorinated β-Ga₂O₃(010), with 11.6 F per nm²", "α-AlF₃(01-12) at its fivefold site", "α-AlF₃(01-12) at its sixfold site", "α-AlF₃(01-12) with one added AlF₃ unit", "β-ZrF₄(100)"], "about": "A model of a step in thermal atomic layer etching. Materials and reagents are varied systematically, so this pair needn't be a known or workable etch. A star marks what is bound to the surface. Each gas is the one written molecule, though some would condense or form dimers, as those of Al and Ga do strongly. Plane-wave PAW DFT on slabs in the DFT code, with no zero-point terms. A learned potential proposed the structures, r²SCAN+rVV10 converged them, and any other method is a single point on those. This sort missed our check against the temperatures at which chlorosilanes begin to exchange Cl for F on fluoride powders, which tests only an order. Over 14 cases, the path's highest point over the free reagent in r²SCAN+rVV10 put 16 of 22 like pairs (73%) in the measured order, where the mark was 75% and chance gives 50%. No other reagent or sort of surface was tested. Si(CH₃)₄, which doesn't react, lay above SiCl₄ on 5 of the 5 fluorides that have both values, where the mark was 5 of 6. No single step's measured barrier was found. RPBE has no dispersion term, so can put a state that dispersion binds, as it does a large adsorbed molecule, far too high. The methods' agreement is therefore also counted without it. A search with twice the effort and another seed led DFT to a highest saddle or a product over 0.1 eV lower in 8 of 28 repeated cases (by up to 1.19 eV), and to another sort of outcome in 3. On bare oxides alone, it found a lower one in 4 of 7. "}, {"for": ["amorphous SiO₂ with 4.1 F per nm²", "α-cristobalite SiO₂(101) with 4.9 F per nm²", "β-Si₃N₄(0001) with 6.0 F and 6.0 NH per nm²"], "about": "A model of a step in thermal atomic layer etching. Materials and reagents are varied systematically, so this pair needn't be a known or workable etch. A star marks what is bound to the surface. Each gas is the one written molecule, though some would condense or form dimers, as those of Al and Ga do strongly. Plane-wave PAW DFT on slabs in the DFT code, with no zero-point terms. A learned potential proposed the structures, r²SCAN+rVV10 converged them, and any other method is a single point on those. This sort missed our check against the temperatures at which chlorosilanes begin to exchange Cl for F on fluoride powders, which tests only an order. Over 14 cases, the path's highest point over the free reagent in r²SCAN+rVV10 put 16 of 22 like pairs (73%) in the measured order, where the mark was 75% and chance gives 50%. No other reagent or sort of surface was tested. Si(CH₃)₄, which doesn't react, lay above SiCl₄ on 5 of the 5 fluorides that have both values, where the mark was 5 of 6. No single step's measured barrier was found. RPBE has no dispersion term, so can put a state that dispersion binds, as it does a large adsorbed molecule, far too high. The methods' agreement is therefore also counted without it. A value “on a cluster” is a hybrid's on the slab, corrected to the named method on a cluster that is cut from it, and so isn't independent of that hybrid's. A search with twice the effort and another seed led DFT to a highest saddle or a product over 0.1 eV lower in 8 of 28 repeated cases (by up to 1.19 eV), and to another sort of outcome in 3. On bare oxides alone, it found a lower one in 4 of 7. "}], "members": [{"member": "GaF₃(01-12) at its fivefold site", "note": "F* + GeCl₄ → Cl* + GeFCl₃. Ge goes to a terminal F that isn't bonded to that Ga atom. In r²SCAN+rVV10 this path's own products lie 0.5 eV above the saddle. Once the gas had left, the ligand moved to another atom.", "r²SCAN+rVV10": 0.17, "HSE06-D3(BJ)": 0.3, "rev-vdW-DF2": 0.28, "RPBE": 0.69, "ωB97M-V": 0.21}, {"member": "HfF₄(100)", "note": "F* + GeCl₄ → Cl* + GeFCl₃. Ge goes to a terminal F of the same Hf atom. In r²SCAN+rVV10 this path's own products lie 0.3 eV above the saddle.", "r²SCAN+rVV10": 0.67, "HSE06-D3(BJ)": 0.7, "rev-vdW-DF2": 0.64, "RPBE": 0.67, "ωB97M-V": 0.73}, {"member": "InF₃(01-12)", "note": "F* + GeCl₄ → Cl* + GeFCl₃. Ge goes to a bridging F of the same In atom.", "r²SCAN+rVV10": 0.33, "HSE06-D3(BJ)": 0.18, "rev-vdW-DF2": 0.21, "RPBE": -0.12, "ωB97M-V": 0.3}, {"member": "LaF₃(0001)", "note": "F* + GeCl₄ → Cl* + GeFCl₃. Ge goes to a bridging F of the same La atom. Its own record lists a doubt. Its saddle is very loose, or another motion's.", "r²SCAN+rVV10": 0.66, "HSE06-D3(BJ)": 0.54, "rev-vdW-DF2": 0.63, "RPBE": 0.62, "ωB97M-V": 0.68}, {"member": "MgF₂(110)", "note": "F* + GeCl₄ → Cl* + GeFCl₃. Ge goes to a bridging F that isn't bonded to that Mg atom. In r²SCAN+rVV10 this path's own products lie 0.7 eV above the saddle. Once the gas had left, the ligand moved to another atom. Only a part of the step has a saddle."}, {"member": "ScF₃(100) at its fivefold site", "note": "F* + GeCl₄ → Cl* + GeFCl₃. Ge goes to a terminal F that isn't bonded to that Sc atom. In r²SCAN+rVV10 this path's own products lie 0.4 eV above the saddle.", "r²SCAN+rVV10": 0.55, "HSE06-D3(BJ)": 0.34, "rev-vdW-DF2": 0.42, "RPBE": 0.05, "ωB97M-V": 0.56}, {"member": "SnF₄(001)", "note": "F* + GeCl₄ → Cl* + GeFCl₃. Ge goes to a terminal F of the same Sn atom.", "r²SCAN+rVV10": 0.92, "HSE06-D3(BJ)": 1.01, "rev-vdW-DF2": 0.84, "RPBE": 1.1, "ωB97M-V": 1.0}, {"member": "ZnF₂(110)", "note": "F* + GeCl₄ → Cl* + GeFCl₃. Ge goes to a bridging F that isn't bonded to that Zn atom. In r²SCAN+rVV10 this path's own products lie 0.3 eV above the saddle. Its own record lists a doubt.", "r²SCAN+rVV10": 0.55, "HSE06-D3(BJ)": 0.54, "rev-vdW-DF2": 0.53, "RPBE": 0.57, "ωB97M-V": 0.56}, {"member": "amorphous AlOF", "note": "No reliable value was found."}, {"member": "amorphous Al₂O₃ with 7.2 F per nm²", "note": "F* + GeCl₄ → Cl* + GeFCl₃. Ge goes to a terminal F of the same Al atom. In r²SCAN+rVV10 this path's own products lie 0.4 eV above the saddle. It's on the prepared surface, which can rebuild to a lower form. Its own record lists a doubt.", "r²SCAN+rVV10": 0.55, "HSE06-D3(BJ)": 0.68, "rev-vdW-DF2": 0.59, "RPBE": 0.7, "ωB97M-V": 0.67}, {"member": "amorphous HfO₂ with 6.7 F per nm²", "note": "F* + GeCl₄ → Cl* + GeFCl₃. Ge goes to a terminal F of the same Hf atom. In r²SCAN+rVV10 this path's own products lie 0.3 eV above the saddle. The whole face can rebuild to a lower form. Its starting surface lies 0.2 eV above its lowest form. Its own record lists a doubt. It counts from the gas bound at another site.", "r²SCAN+rVV10": 0.79, "HSE06-D3(BJ)": 0.88, "rev-vdW-DF2": 0.79, "RPBE": 0.65, "ωB97M-V": 0.82}, {"member": "amorphous SiO₂ with 4.1 F per nm²", "note": "F* + GeCl₄ → Cl* + GeFCl₃. Ge goes to a terminal F of the same Si atom. It's on the prepared surface, which can rebuild to a lower form. Its own record lists a doubt.", "r²SCAN+rVV10": 2.04, "CCSD(T) on a cluster": 2.35, "HSE06-D3(BJ)": 2.18, "rev-vdW-DF2": 1.99, "RPBE": 2.04, "ωB97M-V": 2.14}, {"member": "fluorinated monoclinic HfO₂(-111), with 18.3 F per nm²", "note": "F* + GeCl₄ → Cl* + GeFCl₃. Ge goes to a terminal F of the same Hf atom. In r²SCAN+rVV10 this path's own products lie 0.8 eV above the saddle. It's on the prepared surface, which can rebuild to a lower form. Its own record lists a doubt.", "r²SCAN+rVV10": 1.05, "HSE06-D3(BJ)": 1.15, "rev-vdW-DF2": 1.12, "RPBE": 1.59, "ωB97M-V": 1.04}, {"member": "fluorinated monoclinic ZrO₂(-111), with 18.0 F per nm²", "note": "F* + GeCl₄ → Cl* + GeFCl₃. Ge goes to a terminal F that isn't bonded to that Zr atom. The path starts after a move of one of the surface's F, whose barrier is unknown. In r²SCAN+rVV10 this path's own products lie 0.1 eV above the saddle. It's on the prepared surface, which can rebuild to a lower form. Its own record lists a doubt.", "r²SCAN+rVV10": 0.84, "HSE06-D3(BJ)": 0.91, "rev-vdW-DF2": 1.01, "RPBE": 1.9, "ωB97M-V": 0.79}, {"member": "fluorinated wurtzite ZnO(10-10), with 11.9 F per nm²", "note": "F* + GeCl₄ → Cl* + GeFCl₃. Ge goes to a bridging F of the same Zn atom. It's on the prepared surface, which can rebuild to a lower form.", "r²SCAN+rVV10": 0.51, "HSE06-D3(BJ)": 0.57, "rev-vdW-DF2": 0.5, "RPBE": 0.62, "ωB97M-V": 0.56}, {"member": "fluorinated α-Al₂O₃(0001), with 10.2 F per nm²", "note": "F* + GeCl₄ → Cl* + GeFCl₃. Ge goes to a terminal F of the same Al atom. In r²SCAN+rVV10 this path's own products lie 0.3 eV above the saddle. It's on the prepared surface, which can rebuild to a lower form. Its own record lists a doubt.", "r²SCAN+rVV10": 0.43, "HSE06-D3(BJ)": 0.45, "rev-vdW-DF2": 0.4, "RPBE": 0.44, "ωB97M-V": 0.48}, {"member": "fluorinated α-Al₂O₃(0001), with 15.3 F per nm²", "note": "F* + GeCl₄ → Cl* + GeFCl₃. Ge goes to a bridging F of the same Al atom. The path also pulls the metal atom from its site. In r²SCAN+rVV10 another proposed path, which wasn't followed, has a saddle 0.5 eV lower. Its path ends far above the lowest product."}, {"member": "fluorinated β-Ga₂O₃(010), with 11.6 F per nm²", "note": "F* + GeCl₄ → Cl* + GeFCl₃. Ge goes to a terminal F that isn't bonded to that Ga atom. The Ge–F bond forms before the path's start. A rough scan in DFT found no higher saddle on the way into that adduct. In r²SCAN+rVV10 this path's own products lie 0.1 eV above the saddle. Once the gas had left, the ligand moved to another atom. It's on the prepared surface, which can rebuild to a lower form. Its own record lists a doubt.", "r²SCAN+rVV10": 0.53, "HSE06-D3(BJ)": 0.49, "rev-vdW-DF2": 0.47, "RPBE": 0.35, "ωB97M-V": 0.53}, {"member": "α-AlF₃(01-12) at its fivefold site", "note": "F* + GeCl₄ → Cl* + GeFCl₃. Ge goes to a terminal F that isn't bonded to that Al atom. In r²SCAN+rVV10 this path's own products lie 0.7 eV above the saddle. In r²SCAN+rVV10 another proposed path, which wasn't followed, has a saddle 0.4 eV lower. Once the gas had left, the ligand moved to another atom. Its own record lists a doubt.", "r²SCAN+rVV10": 0.47, "HSE06-D3(BJ)": 0.5, "rev-vdW-DF2": 0.48, "RPBE": 0.59, "ωB97M-V": 0.51}, {"member": "α-AlF₃(01-12) at its sixfold site", "note": "F* + GeCl₄ → Cl* + GeFCl₃. Ge goes to a terminal F of the same Al atom. In r²SCAN+rVV10 this path's own products lie 0.2 eV above the saddle. In r²SCAN+rVV10 another proposed path, which wasn't followed, has a saddle 0.5 eV lower. Its path's highest saddle is another motion's."}, {"member": "α-AlF₃(01-12) with one added AlF₃ unit", "note": "F* + GeCl₄ → Cl* + GeFCl₃. Ge goes to a bridging F of the same Al atom. In r²SCAN+rVV10 this path's own products lie 0.1 eV above the saddle. No path was converged up to one of its minima, so a higher saddle may lie there. Its own record lists a doubt. It counts from the gas bound at another site.", "r²SCAN+rVV10": 1.39, "HSE06-D3(BJ)": 1.33, "rev-vdW-DF2": 1.19, "RPBE": 0.81, "ωB97M-V": 1.34}, {"member": "α-cristobalite SiO₂(101) with 4.9 F per nm²", "note": "F* + GeCl₄ → Cl* + GeFCl₃. Ge goes to a terminal F of the same Si atom.", "r²SCAN+rVV10": 2.06, "CCSD(T) on a cluster": 2.36, "HSE06-D3(BJ)": 2.17, "rev-vdW-DF2": 2.02, "RPBE": 2.45, "ωB97M-V": 2.13}, {"member": "β-Si₃N₄(0001) with 6.0 F and 6.0 NH per nm²", "note": "F* + GeCl₄ → Cl* + GeFCl₃. Ge goes to a terminal F of the same Si atom. Its own record lists a doubt.", "r²SCAN+rVV10": 2.5, "CCSD(T) on a cluster": 2.79, "HSE06-D3(BJ)": 2.58, "rev-vdW-DF2": 2.4, "RPBE": 2.92, "ωB97M-V": 2.58}, {"member": "β-ZrF₄(100)", "note": "F* + GeCl₄ → Cl* + GeFCl₃. Ge goes to a terminal F of the same Zr atom. In r²SCAN+rVV10 this path's own products lie 0.2 eV above the saddle.", "r²SCAN+rVV10": 0.68, "HSE06-D3(BJ)": 0.74, "rev-vdW-DF2": 0.68, "RPBE": 0.77, "ωB97M-V": 0.75}], "agreement": {"margin": 0.03, "all methods but RPBE and CCSD(T) on a cluster": {"on_each_member's_sign": {"agree": 20, "disagree": 0}, "on_each_pair's_order": {"agree": 165, "disagree": 6, "too_close_to_tell": 19}}, "all methods": {"on_each_member's_sign": {"agree": 19, "disagree": 1}, "on_each_pair's_order": {"agree": 143, "disagree": 23, "too_close_to_tell": 24}}, "HSE06-D3(BJ) against r²SCAN+rVV10": {"on_each_member's_sign": {"agree": 20, "disagree": 0}, "on_each_pair's_order": {"agree": 168, "disagree": 5, "too_close_to_tell": 17}, "mean_difference": 0.0275, "mean_absolute_difference_as_percent_of_the_mean_size": 9.8, "mean_absolute_difference_in_changes_between_members_as_percent_of_their_mean_size": 16.8}, "rev-vdW-DF2 against r²SCAN+rVV10": {"on_each_member's_sign": {"agree": 20, "disagree": 0}, "on_each_pair's_order": {"agree": 171, "disagree": 4, "too_close_to_tell": 15}, "mean_difference": -0.025, "mean_absolute_difference_as_percent_of_the_mean_size": 7.3, "mean_absolute_difference_in_changes_between_members_as_percent_of_their_mean_size": 14.5}, "ωB97M-V against r²SCAN+rVV10": {"on_each_member's_sign": {"agree": 20, "disagree": 0}, "on_each_pair's_order": {"agree": 173, "disagree": 0, "too_close_to_tell": 17}, "mean_difference": 0.0345, "mean_absolute_difference_as_percent_of_the_mean_size": 5.5, "mean_absolute_difference_in_changes_between_members_as_percent_of_their_mean_size": 8.5}, "RPBE against r²SCAN+rVV10": {"on_each_member's_sign": {"agree": 19, "disagree": 1}, "on_each_pair's_order": {"agree": 146, "disagree": 23, "too_close_to_tell": 21}, "mean_difference": 0.086, "mean_absolute_difference_as_percent_of_the_mean_size": 31.1, "mean_absolute_difference_in_changes_between_members_as_percent_of_their_mean_size": 65.9}, "CCSD(T) on a cluster against r²SCAN+rVV10": {"on_each_member's_sign": {"agree": 3, "disagree": 0}, "on_each_pair's_order": {"agree": 2, "disagree": 0, "too_close_to_tell": 1}, "mean_difference": 0.3, "mean_absolute_difference_as_percent_of_the_mean_size": 13.6, "mean_absolute_difference_in_changes_between_members_as_percent_of_their_mean_size": 4.3}}}, {"quantity": "the largest rise on the whole way from the reactants to the products, any desorption included, in eV", "methods_and_checks": [{"for": ["GaF₃(01-12) at its fivefold site", "HfF₄(100)", "InF₃(01-12)", "LaF₃(0001)", "MgF₂(110)", "ScF₃(100) at its fivefold site", "SnF₄(001)", "ZnF₂(110)", "amorphous AlOF", "amorphous Al₂O₃ with 7.2 F per nm²", "amorphous HfO₂ with 6.7 F per nm²", "fluorinated monoclinic HfO₂(-111), with 18.3 F per nm²", "fluorinated monoclinic ZrO₂(-111), with 18.0 F per nm²", "fluorinated wurtzite ZnO(10-10), with 11.9 F per nm²", "fluorinated α-Al₂O₃(0001), with 10.2 F per nm²", "fluorinated α-Al₂O₃(0001), with 15.3 F per nm²", "fluorinated β-Ga₂O₃(010), with 11.6 F per nm²", "α-AlF₃(01-12) at its fivefold site", "α-AlF₃(01-12) at its sixfold site", "α-AlF₃(01-12) with one added AlF₃ unit", "β-ZrF₄(100)"], "about": "A model of a step in thermal atomic layer etching. Materials and reagents are varied systematically, so this pair needn't be a known or workable etch. A star marks what is bound to the surface. Each gas is the one written molecule, though some would condense or form dimers, as those of Al and Ga do strongly. Plane-wave PAW DFT on slabs in the DFT code, with no zero-point terms. A learned potential proposed the structures, r²SCAN+rVV10 converged them, and any other method is a single point on those. This sort missed our check against the temperatures at which chlorosilanes begin to exchange Cl for F on fluoride powders, which tests only an order. Over 14 cases, the path's highest point over the free reagent in r²SCAN+rVV10 put 16 of 22 like pairs (73%) in the measured order, where the mark was 75% and chance gives 50%. No other reagent or sort of surface was tested. Si(CH₃)₄, which doesn't react, lay above SiCl₄ on 5 of the 5 fluorides that have both values, where the mark was 5 of 6. No single step's measured barrier was found. RPBE has no dispersion term, so can put a state that dispersion binds, as it does a large adsorbed molecule, far too high. The methods' agreement is therefore also counted without it. A search with twice the effort and another seed led DFT to a highest saddle or a product over 0.1 eV lower in 8 of 28 repeated cases (by up to 1.19 eV), and to another sort of outcome in 3. On bare oxides alone, it found a lower one in 4 of 7. "}, {"for": ["amorphous SiO₂ with 4.1 F per nm²", "α-cristobalite SiO₂(101) with 4.9 F per nm²", "β-Si₃N₄(0001) with 6.0 F and 6.0 NH per nm²"], "about": "A model of a step in thermal atomic layer etching. Materials and reagents are varied systematically, so this pair needn't be a known or workable etch. A star marks what is bound to the surface. Each gas is the one written molecule, though some would condense or form dimers, as those of Al and Ga do strongly. Plane-wave PAW DFT on slabs in the DFT code, with no zero-point terms. A learned potential proposed the structures, r²SCAN+rVV10 converged them, and any other method is a single point on those. This sort missed our check against the temperatures at which chlorosilanes begin to exchange Cl for F on fluoride powders, which tests only an order. Over 14 cases, the path's highest point over the free reagent in r²SCAN+rVV10 put 16 of 22 like pairs (73%) in the measured order, where the mark was 75% and chance gives 50%. No other reagent or sort of surface was tested. Si(CH₃)₄, which doesn't react, lay above SiCl₄ on 5 of the 5 fluorides that have both values, where the mark was 5 of 6. No single step's measured barrier was found. RPBE has no dispersion term, so can put a state that dispersion binds, as it does a large adsorbed molecule, far too high. The methods' agreement is therefore also counted without it. A value “on a cluster” is a hybrid's on the slab, corrected to the named method on a cluster that is cut from it, and so isn't independent of that hybrid's. A search with twice the effort and another seed led DFT to a highest saddle or a product over 0.1 eV lower in 8 of 28 repeated cases (by up to 1.19 eV), and to another sort of outcome in 3. On bare oxides alone, it found a lower one in 4 of 7. "}], "members": [{"member": "GaF₃(01-12) at its fivefold site", "note": "F* + GeCl₄ → Cl* + GeFCl₃. Ge goes to a terminal F that isn't bonded to that Ga atom. In r²SCAN+rVV10 this path's own products lie 0.5 eV above the saddle. Once the gas had left, the ligand moved to another atom. In r²SCAN+rVV10 it is the leaving molecule's desorption (with any later settling of the surface), after the exchange, from the most strongly bound state that a separate search found, into which no path was calculated. Along the path alone it's 0.69 eV.", "r²SCAN+rVV10": 1.27, "HSE06-D3(BJ)": 1.13, "rev-vdW-DF2": 0.98, "RPBE": 1.11, "ωB97M-V": 1.24}, {"member": "HfF₄(100)", "note": "F* + GeCl₄ → Cl* + GeFCl₃. Ge goes to a terminal F of the same Hf atom. In r²SCAN+rVV10 this path's own products lie 0.3 eV above the saddle.", "r²SCAN+rVV10": 0.96, "HSE06-D3(BJ)": 0.92, "rev-vdW-DF2": 0.78, "RPBE": 1.29, "ωB97M-V": 0.98}, {"member": "InF₃(01-12)", "note": "F* + GeCl₄ → Cl* + GeFCl₃. Ge goes to a bridging F of the same In atom. In r²SCAN+rVV10 it is the leaving molecule's desorption (with any later settling of the surface), after the exchange, from the most strongly bound state that a separate search found, into which no path was calculated. Along the path alone it's 0.36 eV.", "r²SCAN+rVV10": 0.76, "HSE06-D3(BJ)": 0.71, "rev-vdW-DF2": 0.53, "RPBE": 0.87, "ωB97M-V": 0.71}, {"member": "LaF₃(0001)", "note": "F* + GeCl₄ → Cl* + GeFCl₃. Ge goes to a bridging F of the same La atom. Its own record lists a doubt.", "r²SCAN+rVV10": 0.96, "HSE06-D3(BJ)": 0.97, "rev-vdW-DF2": 0.69, "RPBE": 0.97, "ωB97M-V": 0.95}, {"member": "MgF₂(110)", "note": "F* + GeCl₄ → Cl* + GeFCl₃. Ge goes to a bridging F that isn't bonded to that Mg atom. In r²SCAN+rVV10 this path's own products lie 0.7 eV above the saddle. Once the gas had left, the ligand moved to another atom. Only a part of the step has a saddle, so this path may rise further.", "r²SCAN+rVV10": 1.19, "HSE06-D3(BJ)": 1.24, "rev-vdW-DF2": 1.13, "RPBE": 0.8, "ωB97M-V": 1.16}, {"member": "ScF₃(100) at its fivefold site", "note": "F* + GeCl₄ → Cl* + GeFCl₃. Ge goes to a terminal F that isn't bonded to that Sc atom. In r²SCAN+rVV10 this path's own products lie 0.4 eV above the saddle.", "r²SCAN+rVV10": 0.96, "HSE06-D3(BJ)": 0.79, "rev-vdW-DF2": 0.7, "RPBE": 0.93, "ωB97M-V": 0.92}, {"member": "SnF₄(001)", "note": "F* + GeCl₄ → Cl* + GeFCl₃. Ge goes to a terminal F of the same Sn atom.", "r²SCAN+rVV10": 0.92, "HSE06-D3(BJ)": 1.01, "rev-vdW-DF2": 0.84, "RPBE": 1.58, "ωB97M-V": 1.0}, {"member": "ZnF₂(110)", "note": "F* + GeCl₄ → Cl* + GeFCl₃. Ge goes to a bridging F that isn't bonded to that Zn atom. In r²SCAN+rVV10 this path's own products lie 0.3 eV above the saddle. In r²SCAN+rVV10 it is the leaving molecule's desorption (with any later settling of the surface), after the exchange, from the most strongly bound state that a separate search found, into which no path was calculated. Along the path alone it's 0.85 eV. Its own record lists a doubt.", "r²SCAN+rVV10": 1.0, "HSE06-D3(BJ)": 0.89, "rev-vdW-DF2": 0.72, "RPBE": 0.92, "ωB97M-V": 0.93}, {"member": "amorphous AlOF", "note": "No reliable value was found."}, {"member": "amorphous Al₂O₃ with 7.2 F per nm²", "note": "F* + GeCl₄ → Cl* + GeFCl₃. Ge goes to a terminal F of the same Al atom. In r²SCAN+rVV10 this path's own products lie 0.4 eV above the saddle. It's on the prepared surface, which can rebuild to a lower form. Its own record lists a doubt.", "r²SCAN+rVV10": 0.91, "HSE06-D3(BJ)": 1.02, "rev-vdW-DF2": 0.86, "RPBE": 0.91, "ωB97M-V": 0.94}, {"member": "amorphous HfO₂ with 6.7 F per nm²", "note": "F* + GeCl₄ → Cl* + GeFCl₃. Ge goes to a terminal F of the same Hf atom. In r²SCAN+rVV10 this path's own products lie 0.3 eV above the saddle. The whole face can rebuild to a lower form. Its starting surface lies 0.2 eV above its lowest form. Its own record lists a doubt. It counts from the gas bound at another site.", "r²SCAN+rVV10": 1.08, "HSE06-D3(BJ)": 1.14, "rev-vdW-DF2": 0.93, "RPBE": 1.0, "ωB97M-V": 1.1}, {"member": "amorphous SiO₂ with 4.1 F per nm²", "note": "F* + GeCl₄ → Cl* + GeFCl₃. Ge goes to a terminal F of the same Si atom. It's on the prepared surface, which can rebuild to a lower form. Its own record lists a doubt.", "r²SCAN+rVV10": 2.04, "CCSD(T) on a cluster": 2.35, "HSE06-D3(BJ)": 2.18, "rev-vdW-DF2": 1.99, "RPBE": 2.45, "ωB97M-V": 2.14}, {"member": "fluorinated monoclinic HfO₂(-111), with 18.3 F per nm²", "note": "F* + GeCl₄ → Cl* + GeFCl₃. Ge goes to a terminal F of the same Hf atom. In r²SCAN+rVV10 this path's own products lie 0.8 eV above the saddle. It's on the prepared surface, which can rebuild to a lower form. Its path ends far above the lowest product."}, {"member": "fluorinated monoclinic ZrO₂(-111), with 18.0 F per nm²", "note": "F* + GeCl₄ → Cl* + GeFCl₃. Ge goes to a terminal F that isn't bonded to that Zr atom. The path starts after a move of one of the surface's F, whose barrier is unknown. In r²SCAN+rVV10 this path's own products lie 0.1 eV above the saddle. It's on the prepared surface, which can rebuild to a lower form. Its own record lists a doubt.", "r²SCAN+rVV10": 0.96, "HSE06-D3(BJ)": 1.06, "rev-vdW-DF2": 1.01, "RPBE": 2.24, "ωB97M-V": 1.02}, {"member": "fluorinated wurtzite ZnO(10-10), with 11.9 F per nm²", "note": "F* + GeCl₄ → Cl* + GeFCl₃. Ge goes to a bridging F of the same Zn atom. It's on the prepared surface, which can rebuild to a lower form. In r²SCAN+rVV10 it is the leaving molecule's desorption (with any later settling of the surface), after the exchange, from the most strongly bound state that a separate search found, into which no path was calculated. Along the path alone it's 0.51 eV.", "r²SCAN+rVV10": 0.78, "HSE06-D3(BJ)": 0.72, "rev-vdW-DF2": 0.5, "RPBE": 1.04, "ωB97M-V": 0.76}, {"member": "fluorinated α-Al₂O₃(0001), with 10.2 F per nm²", "note": "F* + GeCl₄ → Cl* + GeFCl₃. Ge goes to a terminal F of the same Al atom. In r²SCAN+rVV10 this path's own products lie 0.3 eV above the saddle. It's on the prepared surface, which can rebuild to a lower form. In r²SCAN+rVV10 it is the leaving molecule's desorption (with any later settling of the surface), after the exchange, from the most strongly bound state that a separate search found, into which no path was calculated. Along the path alone it's 0.74 eV. Its own record lists a doubt.", "r²SCAN+rVV10": 0.94, "HSE06-D3(BJ)": 0.9, "rev-vdW-DF2": 0.73, "RPBE": 0.99, "ωB97M-V": 0.94}, {"member": "fluorinated α-Al₂O₃(0001), with 15.3 F per nm²", "note": "F* + GeCl₄ → Cl* + GeFCl₃. Ge goes to a bridging F of the same Al atom. The path also pulls the metal atom from its site. In r²SCAN+rVV10 another proposed path, which wasn't followed, has a saddle 0.5 eV lower. Its path ends far above the lowest product."}, {"member": "fluorinated β-Ga₂O₃(010), with 11.6 F per nm²", "note": "F* + GeCl₄ → Cl* + GeFCl₃. Ge goes to a terminal F that isn't bonded to that Ga atom. The Ge–F bond forms before the path's start. A rough scan in DFT found no higher saddle on the way into that adduct. In r²SCAN+rVV10 this path's own products lie 0.1 eV above the saddle. Once the gas had left, the ligand moved to another atom. It's on the prepared surface, which can rebuild to a lower form. In r²SCAN+rVV10 it is the leaving molecule's desorption (with any later settling of the surface), after the exchange, from the most strongly bound state that a separate search found, into which no path was calculated. Along the path alone it's 0.64 eV. Its own record lists a doubt.", "r²SCAN+rVV10": 1.12, "HSE06-D3(BJ)": 0.95, "rev-vdW-DF2": 0.75, "RPBE": 0.91, "ωB97M-V": 1.04}, {"member": "α-AlF₃(01-12) at its fivefold site", "note": "F* + GeCl₄ → Cl* + GeFCl₃. Ge goes to a terminal F that isn't bonded to that Al atom. In r²SCAN+rVV10 this path's own products lie 0.7 eV above the saddle. In r²SCAN+rVV10 another proposed path, which wasn't followed, has a saddle 0.4 eV lower. Once the gas had left, the ligand moved to another atom. In r²SCAN+rVV10 it is the leaving molecule's desorption (with any later settling of the surface), after the exchange, from the most strongly bound state that a separate search found, into which no path was calculated. Along the path alone it's 1.16 eV. Its own record lists a doubt.", "r²SCAN+rVV10": 1.48, "HSE06-D3(BJ)": 1.38, "rev-vdW-DF2": 1.22, "RPBE": 0.93, "ωB97M-V": 1.46}, {"member": "α-AlF₃(01-12) at its sixfold site", "note": "F* + GeCl₄ → Cl* + GeFCl₃. Ge goes to a terminal F of the same Al atom. In r²SCAN+rVV10 this path's own products lie 0.2 eV above the saddle. In r²SCAN+rVV10 another proposed path, which wasn't followed, has a saddle 0.5 eV lower. Its own record lists a doubt.", "r²SCAN+rVV10": 1.38, "HSE06-D3(BJ)": 1.28, "rev-vdW-DF2": 1.12, "RPBE": 1.07, "ωB97M-V": 1.37}, {"member": "α-AlF₃(01-12) with one added AlF₃ unit", "note": "F* + GeCl₄ → Cl* + GeFCl₃. Ge goes to a bridging F of the same Al atom. In r²SCAN+rVV10 this path's own products lie 0.1 eV above the saddle. No path was converged up to one of its minima, so a higher saddle may lie there. Its path ends far above the lowest product."}, {"member": "α-cristobalite SiO₂(101) with 4.9 F per nm²", "note": "F* + GeCl₄ → Cl* + GeFCl₃. Ge goes to a terminal F of the same Si atom.", "r²SCAN+rVV10": 2.06, "CCSD(T) on a cluster": 2.36, "HSE06-D3(BJ)": 2.17, "rev-vdW-DF2": 2.02, "RPBE": 2.71, "ωB97M-V": 2.13}, {"member": "β-Si₃N₄(0001) with 6.0 F and 6.0 NH per nm²", "note": "F* + GeCl₄ → Cl* + GeFCl₃. Ge goes to a terminal F of the same Si atom. Its own record lists a doubt.", "r²SCAN+rVV10": 2.5, "CCSD(T) on a cluster": 2.79, "HSE06-D3(BJ)": 2.58, "rev-vdW-DF2": 2.4, "RPBE": 3.15, "ωB97M-V": 2.58}, {"member": "β-ZrF₄(100)", "note": "F* + GeCl₄ → Cl* + GeFCl₃. Ge goes to a terminal F of the same Zr atom. In r²SCAN+rVV10 this path's own products lie 0.2 eV above the saddle.", "r²SCAN+rVV10": 0.92, "HSE06-D3(BJ)": 0.93, "rev-vdW-DF2": 0.77, "RPBE": 1.42, "ωB97M-V": 0.97}], "agreement": {"margin": 0.03, "all methods but RPBE and CCSD(T) on a cluster": {"on_each_member's_sign": {"agree": 20, "disagree": 0}, "on_each_pair's_order": {"agree": 140, "disagree": 22, "too_close_to_tell": 28}}, "all methods": {"on_each_member's_sign": {"agree": 20, "disagree": 0}, "on_each_pair's_order": {"agree": 91, "disagree": 72, "too_close_to_tell": 27}}, "HSE06-D3(BJ) against r²SCAN+rVV10": {"on_each_member's_sign": {"agree": 20, "disagree": 0}, "on_each_pair's_order": {"agree": 148, "disagree": 17, "too_close_to_tell": 25}, "mean_difference": -0.011, "mean_absolute_difference_as_percent_of_the_mean_size": 7.2, "mean_absolute_difference_in_changes_between_members_as_percent_of_their_mean_size": 24.9}, "rev-vdW-DF2 against r²SCAN+rVV10": {"on_each_member's_sign": {"agree": 20, "disagree": 0}, "on_each_pair's_order": {"agree": 143, "disagree": 19, "too_close_to_tell": 28}, "mean_difference": -0.176, "mean_absolute_difference_as_percent_of_the_mean_size": 15.0, "mean_absolute_difference_in_changes_between_members_as_percent_of_their_mean_size": 27.3}, "ωB97M-V against r²SCAN+rVV10": {"on_each_member's_sign": {"agree": 20, "disagree": 0}, "on_each_pair's_order": {"agree": 153, "disagree": 8, "too_close_to_tell": 29}, "mean_difference": 0.0075, "mean_absolute_difference_as_percent_of_the_mean_size": 3.6, "mean_absolute_difference_in_changes_between_members_as_percent_of_their_mean_size": 13.0}, "RPBE against r²SCAN+rVV10": {"on_each_member's_sign": {"agree": 20, "disagree": 0}, "on_each_pair's_order": {"agree": 97, "disagree": 62, "too_close_to_tell": 31}, "mean_difference": 0.155, "mean_absolute_difference_as_percent_of_the_mean_size": 27.8, "mean_absolute_difference_in_changes_between_members_as_percent_of_their_mean_size": 105.2}, "CCSD(T) on a cluster against r²SCAN+rVV10": {"on_each_member's_sign": {"agree": 3, "disagree": 0}, "on_each_pair's_order": {"agree": 2, "disagree": 0, "too_close_to_tell": 1}, "mean_difference": 0.3, "mean_absolute_difference_as_percent_of_the_mean_size": 13.6, "mean_absolute_difference_in_changes_between_members_as_percent_of_their_mean_size": 4.3}}}, {"quantity": "the saddle's energy from the gas, in eV", "methods_and_checks": [{"for": ["GaF₃(01-12) at its fivefold site", "HfF₄(100)", "InF₃(01-12)", "LaF₃(0001)", "MgF₂(110)", "ScF₃(100) at its fivefold site", "SnF₄(001)", "ZnF₂(110)", "amorphous AlOF", "amorphous Al₂O₃ with 7.2 F per nm²", "amorphous HfO₂ with 6.7 F per nm²", "fluorinated monoclinic HfO₂(-111), with 18.3 F per nm²", "fluorinated monoclinic ZrO₂(-111), with 18.0 F per nm²", "fluorinated wurtzite ZnO(10-10), with 11.9 F per nm²", "fluorinated α-Al₂O₃(0001), with 10.2 F per nm²", "fluorinated α-Al₂O₃(0001), with 15.3 F per nm²", "fluorinated β-Ga₂O₃(010), with 11.6 F per nm²", "α-AlF₃(01-12) at its fivefold site", "α-AlF₃(01-12) at its sixfold site", "α-AlF₃(01-12) with one added AlF₃ unit", "β-ZrF₄(100)"], "about": "A model of a step in thermal atomic layer etching. Materials and reagents are varied systematically, so this pair needn't be a known or workable etch. A star marks what is bound to the surface. Each gas is the one written molecule, though some would condense or form dimers, as those of Al and Ga do strongly. Plane-wave PAW DFT on slabs in the DFT code, with no zero-point terms. A learned potential proposed the structures, r²SCAN+rVV10 converged them, and any other method is a single point on those. This sort missed our check against the temperatures at which chlorosilanes begin to exchange Cl for F on fluoride powders, which tests only an order. Over 14 cases, the path's highest point over the free reagent in r²SCAN+rVV10 put 16 of 22 like pairs (73%) in the measured order, where the mark was 75% and chance gives 50%. No other reagent or sort of surface was tested. Si(CH₃)₄, which doesn't react, lay above SiCl₄ on 5 of the 5 fluorides that have both values, where the mark was 5 of 6. No single step's measured barrier was found. RPBE has no dispersion term, so can put a state that dispersion binds, as it does a large adsorbed molecule, far too high. The methods' agreement is therefore also counted without it. A search with twice the effort and another seed led DFT to a highest saddle or a product over 0.1 eV lower in 8 of 28 repeated cases (by up to 1.19 eV), and to another sort of outcome in 3. On bare oxides alone, it found a lower one in 4 of 7. "}, {"for": ["amorphous SiO₂ with 4.1 F per nm²", "α-cristobalite SiO₂(101) with 4.9 F per nm²", "β-Si₃N₄(0001) with 6.0 F and 6.0 NH per nm²"], "about": "A model of a step in thermal atomic layer etching. Materials and reagents are varied systematically, so this pair needn't be a known or workable etch. A star marks what is bound to the surface. Each gas is the one written molecule, though some would condense or form dimers, as those of Al and Ga do strongly. Plane-wave PAW DFT on slabs in the DFT code, with no zero-point terms. A learned potential proposed the structures, r²SCAN+rVV10 converged them, and any other method is a single point on those. This sort missed our check against the temperatures at which chlorosilanes begin to exchange Cl for F on fluoride powders, which tests only an order. Over 14 cases, the path's highest point over the free reagent in r²SCAN+rVV10 put 16 of 22 like pairs (73%) in the measured order, where the mark was 75% and chance gives 50%. No other reagent or sort of surface was tested. Si(CH₃)₄, which doesn't react, lay above SiCl₄ on 5 of the 5 fluorides that have both values, where the mark was 5 of 6. No single step's measured barrier was found. RPBE has no dispersion term, so can put a state that dispersion binds, as it does a large adsorbed molecule, far too high. The methods' agreement is therefore also counted without it. A value “on a cluster” is a hybrid's on the slab, corrected to the named method on a cluster that is cut from it, and so isn't independent of that hybrid's. A search with twice the effort and another seed led DFT to a highest saddle or a product over 0.1 eV lower in 8 of 28 repeated cases (by up to 1.19 eV), and to another sort of outcome in 3. On bare oxides alone, it found a lower one in 4 of 7. "}], "members": [{"member": "GaF₃(01-12) at its fivefold site", "note": "F* + GeCl₄ → Cl* + GeFCl₃. Ge goes to a terminal F that isn't bonded to that Ga atom. In r²SCAN+rVV10 this path's own products lie 0.5 eV above the saddle. Once the gas had left, the ligand moved to another atom.", "r²SCAN+rVV10": -0.64, "HSE06-D3(BJ)": -0.38, "rev-vdW-DF2": -0.31, "RPBE": 1.11, "ωB97M-V": -0.54}, {"member": "HfF₄(100)", "note": "F* + GeCl₄ → Cl* + GeFCl₃. Ge goes to a terminal F of the same Hf atom. In r²SCAN+rVV10 this path's own products lie 0.3 eV above the saddle.", "r²SCAN+rVV10": 0.02, "HSE06-D3(BJ)": 0.1, "rev-vdW-DF2": 0.23, "RPBE": 1.29, "ωB97M-V": 0.07}, {"member": "InF₃(01-12)", "note": "F* + GeCl₄ → Cl* + GeFCl₃. Ge goes to a bridging F of the same In atom.", "r²SCAN+rVV10": -0.26, "HSE06-D3(BJ)": -0.25, "rev-vdW-DF2": -0.12, "RPBE": 0.74, "ωB97M-V": -0.17}, {"member": "LaF₃(0001)", "note": "F* + GeCl₄ → Cl* + GeFCl₃. Ge goes to a bridging F of the same La atom. Its own record lists a doubt. Its saddle is very loose, or another motion's.", "r²SCAN+rVV10": -0.04, "HSE06-D3(BJ)": -0.23, "rev-vdW-DF2": 0.12, "RPBE": 0.97, "ωB97M-V": -0.04}, {"member": "MgF₂(110)", "note": "F* + GeCl₄ → Cl* + GeFCl₃. Ge goes to a bridging F that isn't bonded to that Mg atom. In r²SCAN+rVV10 this path's own products lie 0.7 eV above the saddle. Once the gas had left, the ligand moved to another atom. Only a part of the step has a saddle."}, {"member": "ScF₃(100) at its fivefold site", "note": "F* + GeCl₄ → Cl* + GeFCl₃. Ge goes to a terminal F that isn't bonded to that Sc atom. In r²SCAN+rVV10 this path's own products lie 0.4 eV above the saddle.", "r²SCAN+rVV10": -0.3, "HSE06-D3(BJ)": -0.23, "rev-vdW-DF2": -0.03, "RPBE": 0.93, "ωB97M-V": -0.28}, {"member": "SnF₄(001)", "note": "F* + GeCl₄ → Cl* + GeFCl₃. Ge goes to a terminal F of the same Sn atom.", "r²SCAN+rVV10": 0.51, "HSE06-D3(BJ)": 0.66, "rev-vdW-DF2": 0.58, "RPBE": 1.58, "ωB97M-V": 0.59}, {"member": "ZnF₂(110)", "note": "F* + GeCl₄ → Cl* + GeFCl₃. Ge goes to a bridging F that isn't bonded to that Zn atom. In r²SCAN+rVV10 this path's own products lie 0.3 eV above the saddle. Its own record lists a doubt.", "r²SCAN+rVV10": -0.33, "HSE06-D3(BJ)": -0.25, "rev-vdW-DF2": -0.11, "RPBE": 0.92, "ωB97M-V": -0.24}, {"member": "amorphous AlOF", "note": "F* + GeCl₄ → Cl* + GeFCl₃. Ge goes to a bridging F of the same Al atom. Its starting surface lies 0.2 eV above its lowest form. Its own record lists a doubt.", "r²SCAN+rVV10": 0.37, "HSE06-D3(BJ)": 0.39, "rev-vdW-DF2": 0.52, "RPBE": 1.81, "ωB97M-V": 0.36}, {"member": "amorphous Al₂O₃ with 7.2 F per nm²", "note": "F* + GeCl₄ → Cl* + GeFCl₃. Ge goes to a terminal F of the same Al atom. In r²SCAN+rVV10 this path's own products lie 0.4 eV above the saddle. It's on the prepared surface, which can rebuild to a lower form. Its own record lists a doubt.", "r²SCAN+rVV10": -0.05, "HSE06-D3(BJ)": -0.03, "rev-vdW-DF2": 0.1, "RPBE": 0.91, "ωB97M-V": 0.04}, {"member": "amorphous HfO₂ with 6.7 F per nm²", "note": "F* + GeCl₄ → Cl* + GeFCl₃. Ge goes to a terminal F of the same Hf atom. In r²SCAN+rVV10 this path's own products lie 0.3 eV above the saddle. The whole face can rebuild to a lower form. Its starting surface lies 0.2 eV above its lowest form. Its own record lists a doubt.", "r²SCAN+rVV10": 0.03, "HSE06-D3(BJ)": 0.05, "rev-vdW-DF2": 0.23, "RPBE": 1.0, "ωB97M-V": 0.04}, {"member": "amorphous SiO₂ with 4.1 F per nm²", "note": "F* + GeCl₄ → Cl* + GeFCl₃. Ge goes to a terminal F of the same Si atom. It's on the prepared surface, which can rebuild to a lower form. Its own record lists a doubt.", "r²SCAN+rVV10": 1.49, "CCSD(T) on a cluster": 1.78, "HSE06-D3(BJ)": 1.51, "rev-vdW-DF2": 1.53, "RPBE": 2.45, "ωB97M-V": 1.55}, {"member": "fluorinated monoclinic HfO₂(-111), with 18.3 F per nm²", "note": "F* + GeCl₄ → Cl* + GeFCl₃. Ge goes to a terminal F of the same Hf atom. In r²SCAN+rVV10 this path's own products lie 0.8 eV above the saddle. It's on the prepared surface, which can rebuild to a lower form. Its own record lists a doubt.", "r²SCAN+rVV10": 0.57, "HSE06-D3(BJ)": 0.54, "rev-vdW-DF2": 0.76, "RPBE": 1.94, "ωB97M-V": 0.52}, {"member": "fluorinated monoclinic ZrO₂(-111), with 18.0 F per nm²", "note": "F* + GeCl₄ → Cl* + GeFCl₃. Ge goes to a terminal F that isn't bonded to that Zr atom. The path starts after a move of one of the surface's F, whose barrier is unknown. In r²SCAN+rVV10 this path's own products lie 0.1 eV above the saddle. It's on the prepared surface, which can rebuild to a lower form. Its own record lists a doubt.", "r²SCAN+rVV10": 0.36, "HSE06-D3(BJ)": 0.3, "rev-vdW-DF2": 0.64, "RPBE": 2.24, "ωB97M-V": 0.26}, {"member": "fluorinated wurtzite ZnO(10-10), with 11.9 F per nm²", "note": "F* + GeCl₄ → Cl* + GeFCl₃. Ge goes to a bridging F of the same Zn atom. It's on the prepared surface, which can rebuild to a lower form.", "r²SCAN+rVV10": -0.06, "HSE06-D3(BJ)": -0.01, "rev-vdW-DF2": 0.1, "RPBE": 1.04, "ωB97M-V": -0.01}, {"member": "fluorinated α-Al₂O₃(0001), with 10.2 F per nm²", "note": "F* + GeCl₄ → Cl* + GeFCl₃. Ge goes to a terminal F of the same Al atom. In r²SCAN+rVV10 this path's own products lie 0.3 eV above the saddle. It's on the prepared surface, which can rebuild to a lower form. Its own record lists a doubt.", "r²SCAN+rVV10": -0.04, "HSE06-D3(BJ)": -0.03, "rev-vdW-DF2": 0.1, "RPBE": 0.99, "ωB97M-V": 0.01}, {"member": "fluorinated α-Al₂O₃(0001), with 15.3 F per nm²", "note": "F* + GeCl₄ → Cl* + GeFCl₃. Ge goes to a bridging F of the same Al atom. The path also pulls the metal atom from its site. In r²SCAN+rVV10 another proposed path, which wasn't followed, has a saddle 0.5 eV lower. Its path ends far above the lowest product."}, {"member": "fluorinated β-Ga₂O₃(010), with 11.6 F per nm²", "note": "F* + GeCl₄ → Cl* + GeFCl₃. Ge goes to a terminal F that isn't bonded to that Ga atom. The Ge–F bond forms before the path's start. A rough scan in DFT found no higher saddle on the way into that adduct. In r²SCAN+rVV10 this path's own products lie 0.1 eV above the saddle. Once the gas had left, the ligand moved to another atom. It's on the prepared surface, which can rebuild to a lower form. Its own record lists a doubt.", "r²SCAN+rVV10": -0.36, "HSE06-D3(BJ)": -0.3, "rev-vdW-DF2": -0.14, "RPBE": 0.91, "ωB97M-V": -0.28}, {"member": "α-AlF₃(01-12) at its fivefold site", "note": "F* + GeCl₄ → Cl* + GeFCl₃. Ge goes to a terminal F that isn't bonded to that Al atom. In r²SCAN+rVV10 this path's own products lie 0.7 eV above the saddle. In r²SCAN+rVV10 another proposed path, which wasn't followed, has a saddle 0.4 eV lower. Once the gas had left, the ligand moved to another atom. Its own record lists a doubt.", "r²SCAN+rVV10": -0.26, "HSE06-D3(BJ)": -0.16, "rev-vdW-DF2": -0.06, "RPBE": 0.93, "ωB97M-V": -0.2}, {"member": "α-AlF₃(01-12) at its sixfold site", "note": "F* + GeCl₄ → Cl* + GeFCl₃. Ge goes to a terminal F of the same Al atom. In r²SCAN+rVV10 this path's own products lie 0.2 eV above the saddle. In r²SCAN+rVV10 another proposed path, which wasn't followed, has a saddle 0.5 eV lower. Its path's highest saddle is another motion's."}, {"member": "α-AlF₃(01-12) with one added AlF₃ unit", "note": "F* + GeCl₄ → Cl* + GeFCl₃. Ge goes to a bridging F of the same Al atom. In r²SCAN+rVV10 this path's own products lie 0.1 eV above the saddle. No path was converged up to one of its minima, so a higher saddle may lie there. Its own record lists a doubt.", "r²SCAN+rVV10": 0.67, "HSE06-D3(BJ)": 0.67, "rev-vdW-DF2": 0.66, "RPBE": 1.16, "ωB97M-V": 0.64}, {"member": "α-cristobalite SiO₂(101) with 4.9 F per nm²", "note": "F* + GeCl₄ → Cl* + GeFCl₃. Ge goes to a terminal F of the same Si atom.", "r²SCAN+rVV10": 1.68, "CCSD(T) on a cluster": 1.97, "HSE06-D3(BJ)": 1.74, "rev-vdW-DF2": 1.72, "RPBE": 2.71, "ωB97M-V": 1.73}, {"member": "β-Si₃N₄(0001) with 6.0 F and 6.0 NH per nm²", "note": "F* + GeCl₄ → Cl* + GeFCl₃. Ge goes to a terminal F of the same Si atom. Its own record lists a doubt.", "r²SCAN+rVV10": 2.09, "CCSD(T) on a cluster": 2.37, "HSE06-D3(BJ)": 2.1, "rev-vdW-DF2": 2.06, "RPBE": 3.15, "ωB97M-V": 2.14}, {"member": "β-ZrF₄(100)", "note": "F* + GeCl₄ → Cl* + GeFCl₃. Ge goes to a terminal F of the same Zr atom. In r²SCAN+rVV10 this path's own products lie 0.2 eV above the saddle.", "r²SCAN+rVV10": 0.08, "HSE06-D3(BJ)": 0.16, "rev-vdW-DF2": 0.3, "RPBE": 1.42, "ωB97M-V": 0.15}], "agreement": {"margin": 0.03, "all methods but RPBE and CCSD(T) on a cluster": {"on_each_member's_sign": {"agree": 14, "disagree": 4, "too_close_to_tell": 3}, "on_each_pair's_order": {"agree": 182, "disagree": 7, "too_close_to_tell": 21}}, "all methods": {"on_each_member's_sign": {"agree": 9, "disagree": 10, "too_close_to_tell": 2}, "on_each_pair's_order": {"agree": 159, "disagree": 29, "too_close_to_tell": 22}}, "HSE06-D3(BJ) against r²SCAN+rVV10": {"on_each_member's_sign": {"agree": 16, "disagree": 0, "too_close_to_tell": 5}, "on_each_pair's_order": {"agree": 191, "disagree": 2, "too_close_to_tell": 17}, "mean_difference": 0.039, "mean_absolute_difference_as_percent_of_the_mean_size": 13.5, "mean_absolute_difference_in_changes_between_members_as_percent_of_their_mean_size": 11.7}, "rev-vdW-DF2 against r²SCAN+rVV10": {"on_each_member's_sign": {"agree": 14, "disagree": 4, "too_close_to_tell": 3}, "on_each_pair's_order": {"agree": 192, "disagree": 3, "too_close_to_tell": 15}, "mean_difference": 0.16, "mean_absolute_difference_as_percent_of_the_mean_size": 33.6, "mean_absolute_difference_in_changes_between_members_as_percent_of_their_mean_size": 14.1}, "ωB97M-V against r²SCAN+rVV10": {"on_each_member's_sign": {"agree": 16, "disagree": 1, "too_close_to_tell": 4}, "on_each_pair's_order": {"agree": 194, "disagree": 1, "too_close_to_tell": 15}, "mean_difference": 0.0386, "mean_absolute_difference_as_percent_of_the_mean_size": 11.7, "mean_absolute_difference_in_changes_between_members_as_percent_of_their_mean_size": 7.6}, "RPBE against r²SCAN+rVV10": {"on_each_member's_sign": {"agree": 9, "disagree": 10, "too_close_to_tell": 2}, "on_each_pair's_order": {"agree": 166, "disagree": 23, "too_close_to_tell": 21}, "mean_difference": 1.17, "mean_absolute_difference_as_percent_of_the_mean_size": 241.6, "mean_absolute_difference_in_changes_between_members_as_percent_of_their_mean_size": 41.8}, "CCSD(T) on a cluster against r²SCAN+rVV10": {"on_each_member's_sign": {"agree": 3, "disagree": 0}, "on_each_pair's_order": {"agree": 3, "disagree": 0}, "mean_difference": 0.287, "mean_absolute_difference_as_percent_of_the_mean_size": 16.3, "mean_absolute_difference_in_changes_between_members_as_percent_of_their_mean_size": 1.7}}}, {"quantity": "the adsorption energy, in eV", "methods_and_checks": [{"for": ["GaF₃(01-12) at its fivefold site", "HfF₄(100)", "InF₃(01-12)", "LaF₃(0001)", "MgF₂(110)", "ScF₃(100) at its fivefold site", "SnF₄(001)", "ZnF₂(110)", "amorphous AlOF", "amorphous Al₂O₃ with 7.2 F per nm²", "amorphous HfO₂ with 6.7 F per nm²", "fluorinated monoclinic HfO₂(-111), with 18.3 F per nm²", "fluorinated monoclinic ZrO₂(-111), with 18.0 F per nm²", "fluorinated wurtzite ZnO(10-10), with 11.9 F per nm²", "fluorinated α-Al₂O₃(0001), with 10.2 F per nm²", "fluorinated α-Al₂O₃(0001), with 15.3 F per nm²", "fluorinated β-Ga₂O₃(010), with 11.6 F per nm²", "α-AlF₃(01-12) at its fivefold site", "α-AlF₃(01-12) at its sixfold site", "α-AlF₃(01-12) with one added AlF₃ unit", "β-ZrF₄(100)"], "about": "A model of a step in thermal atomic layer etching. Materials and reagents are varied systematically, so this pair needn't be a known or workable etch. A star marks what is bound to the surface. Each gas is the one written molecule, though some would condense or form dimers, as those of Al and Ga do strongly. Plane-wave PAW DFT on slabs in the DFT code, with no zero-point terms. A learned potential proposed the structures, r²SCAN+rVV10 converged them, and any other method is a single point on those. This sort missed our check against the temperatures at which chlorosilanes begin to exchange Cl for F on fluoride powders, which tests only an order. Over 14 cases, the path's highest point over the free reagent in r²SCAN+rVV10 put 16 of 22 like pairs (73%) in the measured order, where the mark was 75% and chance gives 50%. No other reagent or sort of surface was tested. Si(CH₃)₄, which doesn't react, lay above SiCl₄ on 5 of the 5 fluorides that have both values, where the mark was 5 of 6. No single step's measured barrier was found. RPBE has no dispersion term, so can put a state that dispersion binds, as it does a large adsorbed molecule, far too high. The methods' agreement is therefore also counted without it. A search with twice the effort and another seed led DFT to a highest saddle or a product over 0.1 eV lower in 8 of 28 repeated cases (by up to 1.19 eV), and to another sort of outcome in 3. On bare oxides alone, it found a lower one in 4 of 7. "}, {"for": ["amorphous SiO₂ with 4.1 F per nm²", "α-cristobalite SiO₂(101) with 4.9 F per nm²", "β-Si₃N₄(0001) with 6.0 F and 6.0 NH per nm²"], "about": "A model of a step in thermal atomic layer etching. Materials and reagents are varied systematically, so this pair needn't be a known or workable etch. A star marks what is bound to the surface. Each gas is the one written molecule, though some would condense or form dimers, as those of Al and Ga do strongly. Plane-wave PAW DFT on slabs in the DFT code, with no zero-point terms. A learned potential proposed the structures, r²SCAN+rVV10 converged them, and any other method is a single point on those. This sort missed our check against the temperatures at which chlorosilanes begin to exchange Cl for F on fluoride powders, which tests only an order. Over 14 cases, the path's highest point over the free reagent in r²SCAN+rVV10 put 16 of 22 like pairs (73%) in the measured order, where the mark was 75% and chance gives 50%. No other reagent or sort of surface was tested. Si(CH₃)₄, which doesn't react, lay above SiCl₄ on 5 of the 5 fluorides that have both values, where the mark was 5 of 6. No single step's measured barrier was found. RPBE has no dispersion term, so can put a state that dispersion binds, as it does a large adsorbed molecule, far too high. The methods' agreement is therefore also counted without it. A value “on a cluster” is a hybrid's on the slab, corrected to the named method on a cluster that is cut from it, and so isn't independent of that hybrid's. A search with twice the effort and another seed led DFT to a highest saddle or a product over 0.1 eV lower in 8 of 28 repeated cases (by up to 1.19 eV), and to another sort of outcome in 3. On bare oxides alone, it found a lower one in 4 of 7. "}], "members": [{"member": "GaF₃(01-12) at its fivefold site", "note": "F* + GeCl₄ → Cl* + GeFCl₃. Once the gas had left, the ligand moved to another atom.", "r²SCAN+rVV10": -0.81, "HSE06-D3(BJ)": -0.68, "rev-vdW-DF2": -0.59, "RPBE": 0.42, "ωB97M-V": -0.75}, {"member": "HfF₄(100)", "note": "F* + GeCl₄ → Cl* + GeFCl₃.", "r²SCAN+rVV10": -0.64, "HSE06-D3(BJ)": -0.6, "rev-vdW-DF2": -0.41, "RPBE": 0.62, "ωB97M-V": -0.66}, {"member": "InF₃(01-12)", "note": "F* + GeCl₄ → Cl* + GeFCl₃. The gas is bound as an adduct, by its Ge to the surface's F.", "r²SCAN+rVV10": -0.59, "HSE06-D3(BJ)": -0.43, "rev-vdW-DF2": -0.33, "RPBE": 0.87, "ωB97M-V": -0.47}, {"member": "LaF₃(0001)", "note": "F* + GeCl₄ → Cl* + GeFCl₃. The gas is bound as an adduct, by its Ge to the surface's F. Its own record lists a doubt.", "r²SCAN+rVV10": -0.7, "HSE06-D3(BJ)": -0.76, "rev-vdW-DF2": -0.48, "RPBE": 0.64, "ωB97M-V": -0.73}, {"member": "MgF₂(110)", "note": "F* + GeCl₄ → Cl* + GeFCl₃. Once the gas had left, the ligand moved to another atom.", "r²SCAN+rVV10": -0.77, "HSE06-D3(BJ)": -0.84, "rev-vdW-DF2": -0.6, "RPBE": 0.21, "ωB97M-V": -0.75}, {"member": "ScF₃(100) at its fivefold site", "note": "F* + GeCl₄ → Cl* + GeFCl₃. The gas is bound as an adduct, by its Ge to the surface's F.", "r²SCAN+rVV10": -0.85, "HSE06-D3(BJ)": -0.57, "rev-vdW-DF2": -0.45, "RPBE": 0.88, "ωB97M-V": -0.84}, {"member": "SnF₄(001)", "note": "F* + GeCl₄ → Cl* + GeFCl₃.", "r²SCAN+rVV10": -0.41, "HSE06-D3(BJ)": -0.36, "rev-vdW-DF2": -0.26, "RPBE": 0.48, "ωB97M-V": -0.4}, {"member": "ZnF₂(110)", "note": "F* + GeCl₄ → Cl* + GeFCl₃. Its own record lists a doubt.", "r²SCAN+rVV10": -0.88, "HSE06-D3(BJ)": -0.79, "rev-vdW-DF2": -0.64, "RPBE": 0.36, "ωB97M-V": -0.79}, {"member": "amorphous AlOF", "note": "No reliable value was found."}, {"member": "amorphous Al₂O₃ with 7.2 F per nm²", "note": "F* + GeCl₄ → Cl* + GeFCl₃. It's on the prepared surface, which can rebuild to a lower form. Its own record lists a doubt.", "r²SCAN+rVV10": -0.6, "HSE06-D3(BJ)": -0.72, "rev-vdW-DF2": -0.5, "RPBE": 0.21, "ωB97M-V": -0.63}, {"member": "amorphous HfO₂ with 6.7 F per nm²", "note": "F* + GeCl₄ → Cl* + GeFCl₃. The whole face can rebuild to a lower form. Its starting surface lies 0.2 eV above its lowest form. Its own record lists a doubt.", "r²SCAN+rVV10": -0.76, "HSE06-D3(BJ)": -0.83, "rev-vdW-DF2": -0.56, "RPBE": 0.36, "ωB97M-V": -0.78}, {"member": "amorphous SiO₂ with 4.1 F per nm²", "note": "F* + GeCl₄ → Cl* + GeFCl₃. It's on the prepared surface, which can rebuild to a lower form. Its own record lists a doubt.", "r²SCAN+rVV10": -0.55, "CCSD(T) on a cluster": -0.57, "HSE06-D3(BJ)": -0.67, "rev-vdW-DF2": -0.46, "RPBE": 0.41, "ωB97M-V": -0.59}, {"member": "fluorinated monoclinic HfO₂(-111), with 18.3 F per nm²", "note": "F* + GeCl₄ → Cl* + GeFCl₃. It's on the prepared surface, which can rebuild to a lower form. Its own record lists a doubt.", "r²SCAN+rVV10": -0.49, "HSE06-D3(BJ)": -0.6, "rev-vdW-DF2": -0.36, "RPBE": 0.34, "ωB97M-V": -0.53}, {"member": "fluorinated monoclinic ZrO₂(-111), with 18.0 F per nm²", "note": "F* + GeCl₄ → Cl* + GeFCl₃. It's on the prepared surface, which can rebuild to a lower form. Its own record lists a doubt.", "r²SCAN+rVV10": -0.48, "HSE06-D3(BJ)": -0.61, "rev-vdW-DF2": -0.36, "RPBE": 0.35, "ωB97M-V": -0.52}, {"member": "fluorinated wurtzite ZnO(10-10), with 11.9 F per nm²", "note": "F* + GeCl₄ → Cl* + GeFCl₃. It's on the prepared surface, which can rebuild to a lower form.", "r²SCAN+rVV10": -0.57, "HSE06-D3(BJ)": -0.59, "rev-vdW-DF2": -0.4, "RPBE": 0.41, "ωB97M-V": -0.57}, {"member": "fluorinated α-Al₂O₃(0001), with 10.2 F per nm²", "note": "F* + GeCl₄ → Cl* + GeFCl₃. It's on the prepared surface, which can rebuild to a lower form. Its own record lists a doubt.", "r²SCAN+rVV10": -0.46, "HSE06-D3(BJ)": -0.48, "rev-vdW-DF2": -0.3, "RPBE": 0.55, "ωB97M-V": -0.47}, {"member": "fluorinated α-Al₂O₃(0001), with 15.3 F per nm²", "note": "F* + GeCl₄ → Cl* + GeFCl₃. Its own record lists a doubt.", "r²SCAN+rVV10": -0.3, "HSE06-D3(BJ)": -0.43, "rev-vdW-DF2": -0.26, "RPBE": 0.16, "ωB97M-V": -0.33}, {"member": "fluorinated β-Ga₂O₃(010), with 11.6 F per nm²", "note": "F* + GeCl₄ → Cl* + GeFCl₃. The gas is bound as an adduct, by its Ge to the surface's F. Once the gas had left, the ligand moved to another atom. It's on the prepared surface, which can rebuild to a lower form. Its own record lists a doubt.", "r²SCAN+rVV10": -0.89, "HSE06-D3(BJ)": -0.79, "rev-vdW-DF2": -0.61, "RPBE": 0.56, "ωB97M-V": -0.81}, {"member": "α-AlF₃(01-12) at its fivefold site", "note": "F* + GeCl₄ → Cl* + GeFCl₃. Once the gas had left, the ligand moved to another atom. Its own record lists a doubt.", "r²SCAN+rVV10": -0.73, "HSE06-D3(BJ)": -0.66, "rev-vdW-DF2": -0.54, "RPBE": 0.33, "ωB97M-V": -0.71}, {"member": "α-AlF₃(01-12) at its sixfold site", "note": "F* + GeCl₄ → Cl* + GeFCl₃. Its own record lists a doubt.", "r²SCAN+rVV10": -0.73, "HSE06-D3(BJ)": -0.66, "rev-vdW-DF2": -0.54, "RPBE": 0.33, "ωB97M-V": -0.71}, {"member": "α-AlF₃(01-12) with one added AlF₃ unit", "note": "F* + GeCl₄ → Cl* + GeFCl₃. Its own record lists a doubt.", "r²SCAN+rVV10": -0.72, "HSE06-D3(BJ)": -0.66, "rev-vdW-DF2": -0.54, "RPBE": 0.36, "ωB97M-V": -0.71}, {"member": "α-cristobalite SiO₂(101) with 4.9 F per nm²", "note": "F* + GeCl₄ → Cl* + GeFCl₃.", "r²SCAN+rVV10": -0.39, "CCSD(T) on a cluster": -0.38, "HSE06-D3(BJ)": -0.43, "rev-vdW-DF2": -0.3, "RPBE": 0.26, "ωB97M-V": -0.4}, {"member": "β-Si₃N₄(0001) with 6.0 F and 6.0 NH per nm²", "note": "F* + GeCl₄ → Cl* + GeFCl₃. Its own record lists a doubt.", "r²SCAN+rVV10": -0.41, "CCSD(T) on a cluster": -0.42, "HSE06-D3(BJ)": -0.48, "rev-vdW-DF2": -0.33, "RPBE": 0.23, "ωB97M-V": -0.44}, {"member": "β-ZrF₄(100)", "note": "F* + GeCl₄ → Cl* + GeFCl₃.", "r²SCAN+rVV10": -0.59, "HSE06-D3(BJ)": -0.58, "rev-vdW-DF2": -0.37, "RPBE": 0.65, "ωB97M-V": -0.6}], "agreement": {"margin": 0.03, "all methods but RPBE and CCSD(T) on a cluster": {"on_each_member's_sign": {"agree": 23, "disagree": 0}, "on_each_pair's_order": {"agree": 165, "disagree": 34, "too_close_to_tell": 54}}, "all methods": {"on_each_member's_sign": {"agree": 0, "disagree": 23}, "on_each_pair's_order": {"agree": 69, "disagree": 133, "too_close_to_tell": 51}}, "HSE06-D3(BJ) against r²SCAN+rVV10": {"on_each_member's_sign": {"agree": 23, "disagree": 0}, "on_each_pair's_order": {"agree": 174, "disagree": 30, "too_close_to_tell": 49}, "mean_difference": 0.00435, "mean_absolute_difference_as_percent_of_the_mean_size": 14.1, "mean_absolute_difference_in_changes_between_members_as_percent_of_their_mean_size": 61.5}, "rev-vdW-DF2 against r²SCAN+rVV10": {"on_each_member's_sign": {"agree": 23, "disagree": 0}, "on_each_pair's_order": {"agree": 196, "disagree": 11, "too_close_to_tell": 46}, "mean_difference": 0.18, "mean_absolute_difference_as_percent_of_the_mean_size": 28.8, "mean_absolute_difference_in_changes_between_members_as_percent_of_their_mean_size": 44.4}, "ωB97M-V against r²SCAN+rVV10": {"on_each_member's_sign": {"agree": 23, "disagree": 0}, "on_each_pair's_order": {"agree": 214, "disagree": 3, "too_close_to_tell": 36}, "mean_difference": 0.00565, "mean_absolute_difference_as_percent_of_the_mean_size": 5.2, "mean_absolute_difference_in_changes_between_members_as_percent_of_their_mean_size": 24.0}, "RPBE against r²SCAN+rVV10": {"on_each_member's_sign": {"agree": 0, "disagree": 23}, "on_each_pair's_order": {"agree": 77, "disagree": 127, "too_close_to_tell": 49}, "mean_difference": 1.06, "mean_absolute_difference_as_percent_of_the_mean_size": 169.8, "mean_absolute_difference_in_changes_between_members_as_percent_of_their_mean_size": 170.0}, "CCSD(T) on a cluster against r²SCAN+rVV10": {"on_each_member's_sign": {"agree": 3, "disagree": 0}, "on_each_pair's_order": {"agree": 2, "disagree": 0, "too_close_to_tell": 1}, "mean_difference": -0.00667, "mean_absolute_difference_as_percent_of_the_mean_size": 3.0, "mean_absolute_difference_in_changes_between_members_as_percent_of_their_mean_size": 18.7}}}, {"quantity": "the reaction energy, in eV", "methods_and_checks": [{"for": ["GaF₃(01-12) at its fivefold site", "HfF₄(100)", "InF₃(01-12)", "LaF₃(0001)", "MgF₂(110)", "ScF₃(100) at its fivefold site", "SnF₄(001)", "ZnF₂(110)", "amorphous AlOF", "amorphous Al₂O₃ with 7.2 F per nm²", "amorphous HfO₂ with 6.7 F per nm²", "fluorinated monoclinic HfO₂(-111), with 18.3 F per nm²", "fluorinated monoclinic ZrO₂(-111), with 18.0 F per nm²", "fluorinated wurtzite ZnO(10-10), with 11.9 F per nm²", "fluorinated α-Al₂O₃(0001), with 10.2 F per nm²", "fluorinated α-Al₂O₃(0001), with 15.3 F per nm²", "fluorinated β-Ga₂O₃(010), with 11.6 F per nm²", "α-AlF₃(01-12) at its fivefold site", "α-AlF₃(01-12) at its sixfold site", "α-AlF₃(01-12) with one added AlF₃ unit", "β-ZrF₄(100)"], "about": "A model of a step in thermal atomic layer etching. Materials and reagents are varied systematically, so this pair needn't be a known or workable etch. A star marks what is bound to the surface. Each gas is the one written molecule, though some would condense or form dimers, as those of Al and Ga do strongly. Plane-wave PAW DFT on slabs in the DFT code, with no zero-point terms. A learned potential proposed the structures, r²SCAN+rVV10 converged them, and any other method is a single point on those. This sort missed our check against the temperatures at which chlorosilanes begin to exchange Cl for F on fluoride powders, which tests only an order. Over 14 cases, the path's highest point over the free reagent in r²SCAN+rVV10 put 16 of 22 like pairs (73%) in the measured order, where the mark was 75% and chance gives 50%. No other reagent or sort of surface was tested. Si(CH₃)₄, which doesn't react, lay above SiCl₄ on 5 of the 5 fluorides that have both values, where the mark was 5 of 6. No single step's measured barrier was found. RPBE has no dispersion term, so can put a state that dispersion binds, as it does a large adsorbed molecule, far too high. The methods' agreement is therefore also counted without it. A search with twice the effort and another seed led DFT to a highest saddle or a product over 0.1 eV lower in 8 of 28 repeated cases (by up to 1.19 eV), and to another sort of outcome in 3. On bare oxides alone, it found a lower one in 4 of 7. "}, {"for": ["amorphous SiO₂ with 4.1 F per nm²", "α-cristobalite SiO₂(101) with 4.9 F per nm²", "β-Si₃N₄(0001) with 6.0 F and 6.0 NH per nm²"], "about": "A model of a step in thermal atomic layer etching. Materials and reagents are varied systematically, so this pair needn't be a known or workable etch. A star marks what is bound to the surface. Each gas is the one written molecule, though some would condense or form dimers, as those of Al and Ga do strongly. Plane-wave PAW DFT on slabs in the DFT code, with no zero-point terms. A learned potential proposed the structures, r²SCAN+rVV10 converged them, and any other method is a single point on those. This sort missed our check against the temperatures at which chlorosilanes begin to exchange Cl for F on fluoride powders, which tests only an order. Over 14 cases, the path's highest point over the free reagent in r²SCAN+rVV10 put 16 of 22 like pairs (73%) in the measured order, where the mark was 75% and chance gives 50%. No other reagent or sort of surface was tested. Si(CH₃)₄, which doesn't react, lay above SiCl₄ on 5 of the 5 fluorides that have both values, where the mark was 5 of 6. No single step's measured barrier was found. RPBE has no dispersion term, so can put a state that dispersion binds, as it does a large adsorbed molecule, far too high. The methods' agreement is therefore also counted without it. A value “on a cluster” is a hybrid's on the slab, corrected to the named method on a cluster that is cut from it, and so isn't independent of that hybrid's. A search with twice the effort and another seed led DFT to a highest saddle or a product over 0.1 eV lower in 8 of 28 repeated cases (by up to 1.19 eV), and to another sort of outcome in 3. On bare oxides alone, it found a lower one in 4 of 7. "}], "members": [{"member": "GaF₃(01-12) at its fivefold site", "note": "F* + GeCl₄ → Cl* + GeFCl₃. Once the gas had left, the ligand moved to another atom. A first search with the ligand held on the reacting atom put it 0.2 eV higher in r²SCAN+rVV10.", "r²SCAN+rVV10": -0.14, "HSE06-D3(BJ)": -0.14, "rev-vdW-DF2": -0.12, "RPBE": -0.03, "ωB97M-V": -0.16}, {"member": "HfF₄(100)", "note": "F* + GeCl₄ → Cl* + GeFCl₃.", "r²SCAN+rVV10": 0.31, "HSE06-D3(BJ)": 0.32, "rev-vdW-DF2": 0.37, "RPBE": 0.45, "ωB97M-V": 0.32}, {"member": "InF₃(01-12)", "note": "F* + GeCl₄ → Cl* + GeFCl₃.", "r²SCAN+rVV10": -0.24, "HSE06-D3(BJ)": -0.27, "rev-vdW-DF2": -0.23, "RPBE": -0.12, "ωB97M-V": -0.23}, {"member": "LaF₃(0001)", "note": "F* + GeCl₄ → Cl* + GeFCl₃. Its own record lists a doubt.", "r²SCAN+rVV10": -0.08, "HSE06-D3(BJ)": -0.12, "rev-vdW-DF2": 0.01, "RPBE": 0.16, "ωB97M-V": -0.12}, {"member": "MgF₂(110)", "note": "F* + GeCl₄ → Cl* + GeFCl₃. Once the gas had left, the ligand moved to another atom. A first search with the ligand held on the reacting atom put it 0.5 eV higher in r²SCAN+rVV10.", "r²SCAN+rVV10": 0.42, "HSE06-D3(BJ)": 0.4, "rev-vdW-DF2": 0.53, "RPBE": 0.62, "ωB97M-V": 0.42}, {"member": "ScF₃(100) at its fivefold site", "note": "F* + GeCl₄ → Cl* + GeFCl₃.", "r²SCAN+rVV10": 0.12, "HSE06-D3(BJ)": 0.22, "rev-vdW-DF2": 0.25, "RPBE": 0.42, "ωB97M-V": 0.08}, {"member": "SnF₄(001)", "note": "F* + GeCl₄ → Cl* + GeFCl₃.", "r²SCAN+rVV10": -0.22, "HSE06-D3(BJ)": -0.26, "rev-vdW-DF2": -0.21, "RPBE": -0.12, "ωB97M-V": -0.26}, {"member": "ZnF₂(110)", "note": "F* + GeCl₄ → Cl* + GeFCl₃. The surface after is in the lowest form that was found with the ligand on that atom, and not the path's own. Its own record lists a doubt.", "r²SCAN+rVV10": -0.18, "rev-vdW-DF2": -0.17, "RPBE": 0.01, "HSE06-D3(BJ)": -0.13, "ωB97M-V": -0.19}, {"member": "amorphous AlOF", "note": "F* + GeCl₄ → Cl* + GeFCl₃. The surfaces before and after are each in the lowest form that was found with the ligand on that atom, and not the path's own. In that form, 1 of the surface's own O has changed site. That state's energy includes this, on which the methods can differ much. Any moves count from a rebuilt surface, 0.21 eV below the prepared one in r²SCAN+rVV10, in which the Al atom has 4 F and 2 O as neighbours. An O and an F have also traded sites about 5 Å from that atom, which gives 0.05 eV of that gain. Its own record lists a doubt.", "r²SCAN+rVV10": 0.36, "rev-vdW-DF2": 0.44, "RPBE": 0.49, "HSE06-D3(BJ)": 0.35, "ωB97M-V": 0.37}, {"member": "amorphous Al₂O₃ with 7.2 F per nm²", "note": "F* + GeCl₄ → Cl* + GeFCl₃. It's on the prepared surface, which can rebuild to a lower form. Its own record lists a doubt.", "r²SCAN+rVV10": 0.31, "HSE06-D3(BJ)": 0.3, "rev-vdW-DF2": 0.36, "RPBE": 0.38, "ωB97M-V": 0.3}, {"member": "amorphous HfO₂ with 6.7 F per nm²", "note": "F* + GeCl₄ → Cl* + GeFCl₃. The whole face can rebuild to a lower form. The surfaces before and after are each in the lowest form that was found with the ligand on that atom, and not the path's own. Any moves count from a rebuilt surface, 0.21 eV below the prepared one in r²SCAN+rVV10, in which the Hf atom has 5 F and 1 O as neighbours. An O and an F beside that atom have traded sites. Its own record lists a doubt.", "r²SCAN+rVV10": 0.27, "rev-vdW-DF2": 0.3, "RPBE": 0.36, "HSE06-D3(BJ)": 0.21, "ωB97M-V": 0.28}, {"member": "amorphous SiO₂ with 4.1 F per nm²", "note": "F* + GeCl₄ → Cl* + GeFCl₃. It's on the prepared surface, which can rebuild to a lower form. Its own record lists a doubt.", "r²SCAN+rVV10": 0.65, "CCSD(T) on a cluster": 0.69, "HSE06-D3(BJ)": 0.64, "rev-vdW-DF2": 0.64, "RPBE": 0.61, "ωB97M-V": 0.64}, {"member": "fluorinated monoclinic HfO₂(-111), with 18.3 F per nm²", "note": "F* + GeCl₄ → Cl* + GeFCl₃. It's on the prepared surface, which can rebuild to a lower form. The surface after is in the lowest form that was found with the ligand on that atom, and not the path's own. Its own record lists a doubt.", "r²SCAN+rVV10": 0.5, "rev-vdW-DF2": 0.53, "RPBE": 0.66, "HSE06-D3(BJ)": 0.45, "ωB97M-V": 0.48}, {"member": "fluorinated monoclinic ZrO₂(-111), with 18.0 F per nm²", "note": "F* + GeCl₄ → Cl* + GeFCl₃. It's on the prepared surface, which can rebuild to a lower form. Its own record lists a doubt.", "r²SCAN+rVV10": 0.48, "HSE06-D3(BJ)": 0.45, "rev-vdW-DF2": 0.52, "RPBE": 0.65, "ωB97M-V": 0.5}, {"member": "fluorinated wurtzite ZnO(10-10), with 11.9 F per nm²", "note": "F* + GeCl₄ → Cl* + GeFCl₃. It's on the prepared surface, which can rebuild to a lower form.", "r²SCAN+rVV10": -0.47, "HSE06-D3(BJ)": -0.47, "rev-vdW-DF2": -0.41, "RPBE": -0.32, "ωB97M-V": -0.43}, {"member": "fluorinated α-Al₂O₃(0001), with 10.2 F per nm²", "note": "F* + GeCl₄ → Cl* + GeFCl₃. It's on the prepared surface, which can rebuild to a lower form. Its own record lists a doubt.", "r²SCAN+rVV10": 0.28, "HSE06-D3(BJ)": 0.26, "rev-vdW-DF2": 0.32, "RPBE": 0.35, "ωB97M-V": 0.27}, {"member": "fluorinated α-Al₂O₃(0001), with 15.3 F per nm²", "note": "F* + GeCl₄ → Cl* + GeFCl₃. The surface after is in the lowest form that was found with the ligand on that atom, and not the path's own. Its own record lists a doubt.", "r²SCAN+rVV10": 1.22, "rev-vdW-DF2": 1.22, "RPBE": 1.39, "HSE06-D3(BJ)": 1.13, "ωB97M-V": 1.17}, {"member": "fluorinated β-Ga₂O₃(010), with 11.6 F per nm²", "note": "F* + GeCl₄ → Cl* + GeFCl₃. It's on the prepared surface, which can rebuild to a lower form. The surface after is in the lowest form that was found with the ligand on that atom, and not the path's own. Its own record lists a doubt.", "r²SCAN+rVV10": -0.31, "rev-vdW-DF2": -0.27, "RPBE": -0.12, "HSE06-D3(BJ)": -0.36, "ωB97M-V": -0.29}, {"member": "α-AlF₃(01-12) at its fivefold site", "note": "F* + GeCl₄ → Cl* + GeFCl₃. Once the gas had left, the ligand moved to another atom. A first search with the ligand held on the reacting atom put it 0.6 eV higher in r²SCAN+rVV10. Its own record lists a doubt.", "r²SCAN+rVV10": 0.43, "HSE06-D3(BJ)": 0.42, "rev-vdW-DF2": 0.46, "RPBE": 0.51, "ωB97M-V": 0.41}, {"member": "α-AlF₃(01-12) at its sixfold site", "note": "F* + GeCl₄ → Cl* + GeFCl₃. Its own record lists a doubt.", "r²SCAN+rVV10": 0.43, "HSE06-D3(BJ)": 0.42, "rev-vdW-DF2": 0.46, "RPBE": 0.51, "ωB97M-V": 0.41}, {"member": "α-AlF₃(01-12) with one added AlF₃ unit", "note": "F* + GeCl₄ → Cl* + GeFCl₃. The surface after is in the lowest form that was found with the ligand on that atom, and not the path's own. Its own record lists a doubt.", "r²SCAN+rVV10": 0.39, "rev-vdW-DF2": 0.43, "RPBE": 0.4, "HSE06-D3(BJ)": 0.4, "ωB97M-V": 0.38}, {"member": "α-cristobalite SiO₂(101) with 4.9 F per nm²", "note": "F* + GeCl₄ → Cl* + GeFCl₃.", "r²SCAN+rVV10": 0.61, "CCSD(T) on a cluster": 0.65, "HSE06-D3(BJ)": 0.59, "rev-vdW-DF2": 0.6, "RPBE": 0.62, "ωB97M-V": 0.6}, {"member": "β-Si₃N₄(0001) with 6.0 F and 6.0 NH per nm²", "note": "F* + GeCl₄ → Cl* + GeFCl₃. Its own record lists a doubt.", "r²SCAN+rVV10": 0.73, "CCSD(T) on a cluster": 0.74, "HSE06-D3(BJ)": 0.66, "rev-vdW-DF2": 0.7, "RPBE": 0.79, "ωB97M-V": 0.7}, {"member": "β-ZrF₄(100)", "note": "F* + GeCl₄ → Cl* + GeFCl₃.", "r²SCAN+rVV10": 0.33, "HSE06-D3(BJ)": 0.35, "rev-vdW-DF2": 0.39, "RPBE": 0.48, "ωB97M-V": 0.37}], "agreement": {"margin": 0.03, "all methods but RPBE and CCSD(T) on a cluster": {"on_each_member's_sign": {"agree": 23, "disagree": 0, "too_close_to_tell": 1}, "on_each_pair's_order": {"agree": 243, "disagree": 0, "too_close_to_tell": 33}}, "all methods": {"on_each_member's_sign": {"agree": 21, "disagree": 1, "too_close_to_tell": 2}, "on_each_pair's_order": {"agree": 227, "disagree": 10, "too_close_to_tell": 39}}, "HSE06-D3(BJ) against r²SCAN+rVV10": {"on_each_member's_sign": {"agree": 24, "disagree": 0}, "on_each_pair's_order": {"agree": 250, "disagree": 0, "too_close_to_tell": 26}, "mean_difference": -0.0158, "mean_absolute_difference_as_percent_of_the_mean_size": 8.0, "mean_absolute_difference_in_changes_between_members_as_percent_of_their_mean_size": 9.7}, "rev-vdW-DF2 against r²SCAN+rVV10": {"on_each_member's_sign": {"agree": 23, "disagree": 0, "too_close_to_tell": 1}, "on_each_pair's_order": {"agree": 256, "disagree": 0, "too_close_to_tell": 20}, "mean_difference": 0.0383, "mean_absolute_difference_as_percent_of_the_mean_size": 10.8, "mean_absolute_difference_in_changes_between_members_as_percent_of_their_mean_size": 9.9}, "ωB97M-V against r²SCAN+rVV10": {"on_each_member's_sign": {"agree": 24, "disagree": 0}, "on_each_pair's_order": {"agree": 256, "disagree": 0, "too_close_to_tell": 20}, "mean_difference": -0.0075, "mean_absolute_difference_as_percent_of_the_mean_size": 5.3, "mean_absolute_difference_in_changes_between_members_as_percent_of_their_mean_size": 6.4}, "RPBE against r²SCAN+rVV10": {"on_each_member's_sign": {"agree": 21, "disagree": 1, "too_close_to_tell": 2}, "on_each_pair's_order": {"agree": 238, "disagree": 9, "too_close_to_tell": 29}, "mean_difference": 0.123, "mean_absolute_difference_as_percent_of_the_mean_size": 32.0, "mean_absolute_difference_in_changes_between_members_as_percent_of_their_mean_size": 20.0}, "CCSD(T) on a cluster against r²SCAN+rVV10": {"on_each_member's_sign": {"agree": 3, "disagree": 0}, "on_each_pair's_order": {"agree": 3, "disagree": 0}, "mean_difference": 0.03, "mean_absolute_difference_as_percent_of_the_mean_size": 4.5, "mean_absolute_difference_in_changes_between_members_as_percent_of_their_mean_size": 25.0}}}]}